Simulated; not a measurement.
{"material": "amorphous SiO₂/largely crystalline HfO₂ with an oxide layer of 50% Ta and 50% W, at 3.6×10¹⁴ cations/cm²", "family": "thinner and thicker dipole layers between amorphous silica and largely crystalline hafnia", "design": {"dopant": "W", "codopant": "Ta", "share": 50, "cations": 4}, "added_cations_1e14_per_cm2": {"Ta": 1.81, "W": 1.81}, "method": "Learned potentials made this structure. NEP89 quenched the two films, and PET-MAD relaxed them, and then, with every mass set to 25 u, melted the middle of the stack at 5000 K, held it at 3200 K for 4.5 ps, cooled it to 1400 K in 9 ps and then to 100 K, and relaxed it. r²SCAN at 500 eV (PAW, Γ point, dipole correction) then relaxed it for up to 12 steps, towards 0.12 eV/Å. Atoms tagged 0 stayed where the potentials put them, and those tagged 2 moved as one body. The undoped stacks' and crystalline oxides' values were calculated beforehand in the DFT code, with the same PAW files. A threshold shift is the vacuum step of a blank, which is the same stack with a layer of HfO₂, less this stack's. The blank's layer has as many cations as this one. What HSE06 adds to the blank is taken from a blank with eight. No cell was tested for whether bonds still join the silica to the hafnia.", "check_against_measurements": "At this dose the method failed its check. With La, Al and Y, mean shifts from the blank were 0.165 V off, where predicting no shift gives 0.166, though the three came out in the measured order. From the stack with no layer, which wasn't the check's zero, they were 0.05 V off. The measured values were interpolated or scaled from other doses, and the other elements and quantities are unchecked at this one. Measured with Ta alone, in other stacks: about +0.1 V from a cap of unknown dose (Sato et al., VLSI Symposium 2008). No measured shift was compared for W.", "limits": "There is no silicon channel, gate metal or fixed charge, and the layer was put at the interface by hand. The potentials have no explicit long-range electrostatics. PET-MAD's energies favour large dipoles more than r²SCAN's do, so it probably exaggerates differences between layers. The slab's free faces can set its gap. The melt's height is fixed by an assumed volume for each oxide, which the added thickness mostly repeats.", "note": "This is one small glass. Its step scatters from glass to glass by 0.6 to 1.2 V, depending on the layer, so only the mean of many is a prediction. A state's shares are as the DFT code divides it among the atoms, and another division would give other shares.", "zero_of_the_shifts": "The blank only adds HfO₂ to HfO₂, which should shift nothing, yet its vacuum step lies 0.21 ± 0.05 V from that of the stack with no layer, for an unknown cause. So the zero of these shifts is unsure by about that much, and those from the blank were mostly more negative than the measured ones. This layer's mean shift is negative from the blank and positive from the stack with no layer, so the calculation doesn't show which way it moves a threshold.", "threshold_shift_of_all_cells_V": {"mean": -0.165, "standard_error": 0.078, "cells": 126, "mean_from_the_stack_with_no_layer": 0.047}, "r2SCAN": {"vacuum_step_hafnia_less_silica_eV": -0.79, "slab_gap_eV": 2.972, "highest_filled_state_shares": {"O": 0.96, "Si": 0.0, "Hf": 0.04, "W": 0.0, "Ta": 0.0}, "lowest_empty_state_shares": {"O": 0.4, "Si": 0.0, "Hf": 0.09, "W": 0.5, "Ta": 0.01}, "threshold_shift_V": -0.882, "largest_force_left_eV_per_angstrom": 0.095, "dopants": {"Ta": {"effective_coordination_number": 4.11, "oxygen_bond_angstrom": 1.882, "share_of_its_oxygens_on_Si": 0.38, "share_of_its_oxygens_on_Hf": 0.62}, "W": {"effective_coordination_number": 3.94, "oxygen_bond_angstrom": 1.793, "share_of_its_oxygens_on_Si": 0.25, "share_of_its_oxygens_on_Hf": 0.62}}, "Si_O_Si_bridges": 42, "oxygens_on_one_Si": 12, "O_O_bonds": 0}, "structure_from_the_learned_potentials": {"cell_angstrom": [10.5, 10.5, 29.0], "elements": "O Si O O O O O O O O O O O Si Si Si O O Si Si O O O O Si Si O Si Si O Si O Si O O O O Si O Si Si O O O Si O O O O O Si O O O O O O O Si O Si O Si O O Si Si Si Si O O O Hf O O Hf Hf O O O O O O O O O O O O Hf O O O Hf O Hf O O O O O O Hf O Hf O O Hf Hf Hf O O Hf O O O Hf Hf O O O O Hf O Hf Hf O Hf O Hf O Hf O O Hf Hf O O O Hf O O O Hf O O W W O O O O O Ta O O O Ta O", "tags": "011001110001000011001101111100011001001110000010100101100001111000110011111211222221112122211112112122211122112122221122112121221122211222111212111111111111111", "positions_angstrom": [[9.02, 7.674, 6.338], [6.97, 9.31, 14.468], [1.087, 6.681, 11.037], [6.569, 7.898, 8.948], [5.704, 0.952, 7.99], [4.634, 9.676, 11.525], [6.96, 6.546, 13.051], [2.604, 1.887, 9.781], [7.184, 9.766, 6.4], [5.627, 4.313, 5.772], [6.888, 3.154, 7.657], [0.752, 2.793, 11.299], [9.786, 10.264, 6.298], [10.114, 6.482, 6.676], [3.222, 9.884, 6.618], [6.782, 3.162, 6.028], [10.28, 7.429, 17.118], [2.304, 5.297, 13.321], [4.653, 4.762, 7.038], [9.652, 3.538, 6.313], [5.79, 6.014, 10.708], [9.711, 4.543, 10.409], [3.261, 10.345, 8.17], [5.942, 2.718, 10.012], [6.105, 5.443, 12.193], [2.334, 6.353, 10.085], [2.21, 9.807, 10.436], [3.464, 4.173, 13.283], [9.175, 4.836, 8.935], [6.327, 1.685, 5.538], [5.993, 0.391, 6.466], [6.982, 10.117, 10.307], [3.221, 8.847, 11.322], [0.166, 2.249, 6.171], [3.303, 5.57, 6.613], [9.504, 3.812, 12.998], [5.41, 5.811, 8.004], [2.508, 6.942, 7.03], [2.513, 8.51, 12.724], [6.902, 2.598, 11.314], [7.691, 8.849, 9.597], [2.224, 7.022, 8.623], [3.272, 8.268, 6.538], [9.987, 6.098, 8.268], [8.67, 9.215, 6.829], [1.891, 0.118, 5.997], [8.326, 7.953, 10.82], [4.352, 3.371, 7.874], [6.207, 1.351, 12.11], [10.084, 5.055, 5.866], [0.534, 0.724, 6.7], [8.503, 2.323, 11.085], [1.067, 7.062, 6.319], [9.747, 6.481, 12.919], [6.865, 4.006, 12.084], [8.748, 9.251, 8.45], [8.274, 3.358, 5.457], [9.363, 3.619, 7.896], [5.638, 2.512, 8.463], [3.244, 3.157, 12.027], [6.106, 10.302, 11.656], [4.792, 5.069, 13.047], [9.74, 3.342, 11.478], [4.597, 10.316, 5.898], [0.81, 0.624, 8.33], [6.348, 6.304, 9.204], [2.253, 3.166, 10.739], [9.339, 4.206, 14.554], [2.168, 0.381, 9.22], [7.698, 5.417, 9.199], [6.986, 9.512, 12.825], [2.465, 4.684, 10.063], [1.324, 6.921, 12.975], [5.326, 9.014, 17.691], [7.267, 8.537, 19.787], [1.931, 0.782, 23.111], [1.836, 9.782, 19.42], [5.624, 3.648, 17.745], [3.68, 7.181, 23.542], [3.68, 9.988, 23.483], [7.178, 9.99, 23.491], [7.181, 1.932, 23.541], [3.68, 4.739, 23.488], [7.237, 3.46, 19.945], [2.943, 0.82, 18.926], [10.369, 4.598, 17.678], [8.92, 4.786, 21.535], [2.448, 5.999, 17.003], [8.929, 7.507, 21.727], [8.929, 0.785, 23.113], [5.428, 10.034, 21.529], [7.5, 7.286, 16.939], [8.093, 5.144, 15.015], [6.31, 0.074, 17.254], [10.375, 8.844, 19.703], [1.93, 6.033, 23.115], [4.889, 6.203, 18.777], [6.683, 0.907, 19.061], [8.919, 10.034, 21.529], [8.263, 8.246, 14.486], [7.178, 4.741, 23.496], [5.429, 4.785, 21.534], [5.431, 0.784, 23.114], [4.81, 1.227, 16.756], [5.561, 2.593, 19.321], [3.525, 8.652, 19.898], [3.68, 1.929, 23.541], [0.181, 3.37, 22.015], [9.746, 1.432, 16.642], [1.907, 2.503, 19.039], [1.928, 4.781, 21.532], [8.662, 10.139, 17.77], [3.682, 8.619, 22.012], [1.931, 2.255, 21.723], [5.43, 7.506, 21.729], [1.927, 10.03, 21.528], [4.268, 5.055, 17.353], [8.831, 7.866, 18.491], [0.178, 9.989, 23.48], [0.181, 7.181, 23.541], [7.166, 0.088, 15.389], [0.303, 3.477, 19.951], [0.181, 8.618, 22.011], [0.419, 0.864, 19.482], [7.18, 3.375, 22.018], [8.956, 0.465, 19.556], [7.182, 7.183, 23.543], [3.681, 3.37, 22.015], [1.163, 1.721, 16.941], [9.063, 4.196, 19.307], [0.182, 1.93, 23.54], [8.929, 6.035, 23.118], [5.432, 2.257, 21.729], [5.328, 5.722, 15.811], [5.323, 7.979, 19.328], [5.431, 6.034, 23.119], [8.93, 2.258, 21.727], [0.179, 4.739, 23.486], [8.7, 6.091, 19.153], [3.125, 1.944, 16.072], [3.674, 3.174, 19.898], [1.93, 7.504, 21.725], [3.485, 3.249, 14.633], [7.18, 8.624, 22.015], [10.027, 9.047, 12.639], [1.802, 9.21, 17.413], [8.756, 7.9, 12.63], [1.374, 9.403, 15.712], [0.184, 5.067, 14.966], [2.566, 0.085, 15.102], [3.524, 7.366, 10.667], [9.275, 2.794, 15.361], [5.821, 8.29, 14.917], [6.857, 6.62, 15.338], [8.982, 2.206, 18.329], [10.304, 10.212, 15.529], [1.318, 7.771, 14.959], [0.651, 5.867, 16.632], [2.903, 3.411, 17.443]]}, "structure_after_r2SCAN": {"cell_angstrom": [10.5, 10.5, 29.0], "elements": "O Si O O O O O O O O O O O Si Si Si O O Si Si O O O O Si Si O Si Si O Si O Si O O O O Si O Si Si O O O Si O O O O O Si O O O O O O O Si O Si O Si O O Si Si Si Si O O O Hf O O Hf Hf O O O O O O O O O O O O Hf O O O Hf O Hf O O O O O O Hf O Hf O O Hf Hf Hf O O Hf O O O Hf Hf O O O O Hf O Hf Hf O Hf O Hf O Hf O O Hf Hf O O O Hf O O O Hf O O W W O O O O O Ta O O O Ta O", "tags": "011001110001000011001101111100011001001110000010100101100001111000110011111211222221112122211112112122211122112122221122112121221122211222111212111111111111111", "positions_angstrom": [[9.02, 7.674, 6.338], [6.906, 9.296, 14.48], [1.07, 6.717, 11.038], [6.569, 7.898, 8.948], [5.704, 0.952, 7.99], [4.63, 9.676, 11.541], [6.905, 6.562, 13.011], [2.594, 1.89, 9.783], [7.184, 9.766, 6.4], [5.627, 4.313, 5.772], [6.888, 3.154, 7.657], [0.73, 2.79, 11.295], [9.786, 10.264, 6.298], [10.114, 6.482, 6.676], [3.222, 9.884, 6.618], [6.782, 3.162, 6.028], [10.082, 7.429, 17.175], [2.254, 5.339, 13.32], [4.653, 4.762, 7.038], [9.652, 3.538, 6.313], [5.752, 5.99, 10.684], [9.698, 4.542, 10.412], [3.261, 10.345, 8.17], [5.931, 2.714, 10.011], [6.062, 5.437, 12.177], [2.318, 6.366, 10.094], [2.211, 9.813, 10.439], [3.401, 4.199, 13.292], [9.175, 4.836, 8.935], [6.327, 1.685, 5.538], [5.993, 0.391, 6.466], [6.97, 10.12, 10.304], [3.214, 8.853, 11.333], [0.166, 2.249, 6.171], [3.303, 5.57, 6.613], [9.471, 3.784, 13.005], [5.41, 5.811, 8.004], [2.508, 6.942, 7.03], [2.5, 8.509, 12.73], [6.889, 2.598, 11.315], [7.689, 8.853, 9.602], [2.224, 7.022, 8.623], [3.272, 8.268, 6.538], [9.987, 6.098, 8.268], [8.67, 9.215, 6.829], [1.891, 0.118, 5.997], [8.334, 7.981, 10.829], [4.352, 3.371, 7.874], [6.196, 1.352, 12.111], [10.084, 5.055, 5.866], [0.534, 0.724, 6.7], [8.485, 2.318, 11.075], [1.067, 7.062, 6.319], [9.689, 6.453, 12.9], [6.843, 4.01, 12.076], [8.748, 9.251, 8.45], [8.274, 3.358, 5.457], [9.363, 3.619, 7.896], [5.638, 2.512, 8.463], [3.206, 3.183, 12.032], [6.102, 10.303, 11.661], [4.758, 5.06, 13.05], [9.718, 3.338, 11.481], [4.597, 10.316, 5.898], [0.81, 0.624, 8.33], [6.348, 6.304, 9.204], [2.228, 3.173, 10.737], [9.213, 4.182, 14.552], [2.168, 0.381, 9.22], [7.698, 5.417, 9.199], [6.98, 9.52, 12.834], [2.43, 4.696, 10.065], [1.265, 6.963, 12.983], [5.108, 9.002, 17.693], [6.982, 8.513, 19.817], [1.616, 0.788, 23.146], [1.552, 9.81, 19.464], [5.354, 3.61, 17.784], [3.365, 7.187, 23.578], [3.365, 9.994, 23.519], [6.864, 9.996, 23.526], [6.867, 1.937, 23.577], [3.365, 4.744, 23.524], [6.942, 3.442, 19.982], [2.644, 0.854, 18.97], [10.195, 4.589, 17.742], [8.605, 4.791, 21.57], [2.252, 5.996, 17.015], [8.614, 7.512, 21.763], [8.614, 0.79, 23.149], [5.114, 10.039, 21.565], [7.336, 7.266, 16.9], [7.951, 5.122, 14.97], [6.069, 0.075, 17.259], [10.079, 8.86, 19.741], [1.616, 6.039, 23.151], [4.668, 6.234, 18.754], [6.375, 0.91, 19.069], [8.604, 10.04, 21.565], [8.192, 8.227, 14.503], [6.863, 4.746, 23.532], [5.114, 4.79, 21.57], [5.116, 0.789, 23.15], [4.547, 1.188, 16.71], [5.253, 2.587, 19.379], [3.233, 8.674, 19.93], [3.365, 1.935, 23.576], [-0.134, 3.375, 22.051], [9.488, 1.426, 16.678], [1.606, 2.54, 19.022], [1.613, 4.786, 21.568], [8.355, 10.129, 17.829], [3.367, 8.624, 22.048], [1.616, 2.26, 21.759], [5.115, 7.512, 21.765], [1.613, 10.035, 21.564], [4.071, 5.057, 17.348], [8.589, 7.871, 18.523], [-0.137, 9.994, 23.516], [-0.134, 7.187, 23.576], [7.042, 0.069, 15.422], [-0.009, 3.464, 19.993], [-0.134, 8.624, 22.047], [0.109, 0.876, 19.466], [6.865, 3.38, 22.054], [8.654, 0.48, 19.6], [6.867, 7.188, 23.579], [3.366, 3.376, 22.05], [0.901, 1.744, 16.954], [8.769, 4.184, 19.338], [-0.133, 1.935, 23.576], [8.614, 6.041, 23.154], [5.118, 2.262, 21.765], [5.174, 5.705, 15.822], [5.033, 8.009, 19.357], [5.116, 6.04, 23.155], [8.615, 2.264, 21.763], [-0.136, 4.745, 23.522], [8.43, 6.077, 19.128], [2.89, 1.964, 16.056], [3.357, 3.202, 19.921], [1.615, 7.509, 21.761], [3.357, 3.277, 14.642], [6.865, 8.629, 22.051], [10.003, 9.012, 12.707], [1.618, 9.179, 17.475], [8.701, 7.884, 12.658], [1.135, 9.38, 15.79], [0.042, 5.039, 15.011], [2.272, 0.087, 15.138], [3.514, 7.375, 10.67], [9.092, 2.774, 15.356], [5.728, 8.279, 14.857], [6.702, 6.591, 15.316], [8.686, 2.225, 18.326], [10.047, 10.157, 15.655], [1.127, 7.773, 14.968], [0.45, 5.86, 16.684], [2.675, 3.401, 17.426]]}, "run_times": ["melt and quench of 2 cells with the learned potential PET-MAD, 64 runs (159 atoms): 2,509 to 5,052 s each on 4 vCPUs (AMD EPYC, Intel Xeon).", "r²SCAN relaxation, 128 runs (159 atoms): 104 to 680 s each on 16 vCPUs (AMD EPYC, Intel Xeon).", "HSE06 single point, 4 runs (159 atoms): 399 to 726 s each on 16 vCPUs (AMD EPYC)."]}